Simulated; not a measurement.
{"formula": "HoRuSi", "space_group": "Pnma", "property": "Bader charges", "method": {"name": "r²SCAN, with Bader's analysis of the density", "program": "our DFT code", "known_error": "In our tests on ten compounds of lanthanides with 4f in the core, our DFT code's charge on the lanthanide was 0.03 to 0.08 e higher than VASP's, and no other element's differed by more."}, "notes": ["A Bader charge is not an oxidation state: in a salt it's usually smaller, and in an alloy it also counts how the atoms share the space.", "Our own script averages the atoms' charges, and gives any maximum of the density on a bond between two like atoms of a non-metal or metalloid to those atoms.", "Electrons between the atoms, as in an electride, count as an atom's unless the density has a maximum there.", "The remaining notes are on the crystal's structure and ground state.", "Ho is calculated as trivalent, with its 4f electrons held in the core, so their moment and levels are left out. Its PAW file is pslibrary's, regenerated with an added f projector that was set by agreement with VASP."], "structure": {"cell": {"a": 6.948, "b": 4.313, "c": 7.024}, "sites": [["Ho", "4c", 0.0151, 0.25, 0.1873], ["Ru", "4c", 0.3472, 0.25, 0.9334], ["Si", "4c", 0.1952, 0.25, 0.6063]], "relaxed_in": "r²SCAN", "starting_structure": "a calculated one from the Materials Project"}, "values": {"mean_charges_e": {"Ho": 1.52, "Ru": -1.24, "Si": -0.28}, "mean_basin_volumes_Å3": {"Ho": 15.4, "Ru": 20.8, "Si": 16.5}}, "ground_state": {"method": "r²SCAN", "program": "our DFT code", "energy_above_hull_meV_per_atom": 0, "magnetic_order_without_4f_moments": "none"}, "run_times": {"this_property": ["Our DFT code, r²SCAN single point with Bader charges (12 atoms, 400 k-points): 50 s on 4 vCPUs (AMD EPYC)."]}}